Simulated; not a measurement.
{"title": "BCl₂* → BCl* + Cl*, at neighbouring atoms of two dimers in one row (Ge–BCl₂ and Ge–Cl) on Ge(001)-2×1", "sort": "decomposition of an adsorbed fragment", "process": "epitaxy on Ge from the vapour, or its doping, pretreatment or contamination", "equation": "BCl₂* → BCl* + Cl*", "surface": "Ge(001)-2×1: rows of dimers, eight to a cell. It is clean but for the reacting site. The site is neighbouring atoms of two dimers in one row (Ge and Ge), of which the first bears BCl₂ and the second Cl. In the equation, * marks a group on the surface.", "series": [{"series": "decomposition of an adsorbed fragment, as the site changes (reaction: BCl₂* → BCl* + Cl*; crystal: Ge; face: (001)-2×1; cover of the other sites: none; other atom's group: Cl)", "what_changes": "the site", "here": "at neighbouring atoms of two dimers in one row (Ge–BCl₂ and Ge–Cl)"}, {"series": "decomposition of an adsorbed fragment, as the reaction changes (crystal: Ge; face: (001)-2×1; cover of the other sites: none; site: neighbouring atoms of two dimers in one row; other atom's group: Cl)", "what_changes": "the reaction", "here": "BCl₂* → BCl* + Cl*, at neighbouring atoms of two dimers in one row (Ge–BCl₂ and Ge–Cl)"}, {"series": "decomposition of an adsorbed fragment, as the crystal changes (reaction: BCl₂* → BCl* + Cl*; face: (001)-2×1; cover of the other sites: none; site: neighbouring atoms of two dimers in one row; other atom's group: Cl)", "what_changes": "the crystal", "here": "Ge, at neighbouring atoms of two dimers in one row (Ge–BCl₂ and Ge–Cl)"}], "method": {"slab": "The slab has 7 atomic layers, and was built at the bulk's r²SCAN+rVV10 lattice constants. Its lowest two layers are held, as is the underside's ending of H. The top's reconstruction and cover were chosen, and weren't tested against others. For this record DFT relaxed all but the 64 held atoms of the slab's 148 (BGe₁₁₂H₃₂Cl₃), in a periodic cell of 16.00 by 16.00 Å at 90° (2.56 nm²) that is 25 Å high.", "dft": "Plane-wave PAW DFT in our DFT code, with a cutoff of 510 eV (around which the plane waves fade out), the single k-point (0.25, 0.25), Gaussian smearing of 0.02 eV and a dipole correction. Structures were converged on r²SCAN+rVV10's own forces, to 0.03 eV/Å unless a doubt says otherwise, by our optimiser, in which a learned potential only chooses the next point. Each energy is then a single point with a search for lower electronic states, magnetic ones included. The values in HSE06-D3(BJ), rev-vdW-DF2 and RPBE are such single points on r²SCAN+rVV10's structures, and not those methods' own minima or saddles. RPBE has no dispersion term, so can put a state that dispersion binds, as it does a large adsorbed molecule, far too high.", "search": "Paths were searched with the potential PET-MAD (PET-MAD-S 1.6, learned from r²SCAN without spin), with D3(BJ) added. From 7 choices of reacting atoms it relaxed 100 poses with the bonds half made, tried to climb from 8 of them to saddles, and drove the bonds from 10 other starts, and found 13 paths, repeats included. The choices were of these sorts: the group's Cl moves to a surface Ge atom that is bonded to its site, and its B atom bonds to a surface Ge atom that is bonded to its site; the group's Cl moves to a surface Ge atom that is bonded to its site, and its B atom bonds to a surface Ge atom that is two bonds from its site; the group's Cl moves to a surface Ge atom that is two bonds from its site, and its B atom bonds to a surface Ge atom that is bonded to its site; the group's Cl moves to a surface Ge atom that is three or more bonds from its site, and its B atom bonds to a surface Ge atom that is bonded to its site; the group's Cl moves to a surface Ge atom that is three or more bonds from its site, and its B atom bonds to a surface Ge atom that is two bonds from its site. 4 of the lowest paths were then tried in DFT. The record gives one that runs downhill from the gas if there is one, and otherwise the lowest, preferring those without side reactions. Each saddle has a negative curvature in DFT, and was followed down on both sides. A lower path, or another reaction altogether, may exist.", "zero_point_terms": "They are harmonic, from the vibrations of 10 atoms at and around the reacting bonds, with all the others held. Each is for r²SCAN+rVV10's own states, and needn't suit a method whose value is between others.", "warnings": "The optimiser's points go through the program's interface for dynamics, which can warn of a trajectory's energy whenever the search jumps to an unrelated structure. A real change of electronic state at a given structure shows against its single point, and is then listed as a doubt."}, "known_errors": ["This sort of step missed our check against measurements. Against a barrier that we estimated from the measured lifetime of SiH₃ on Si(001) and an assumed prefactor, with zero-point terms added and the lowest of our mechanisms, r²SCAN+rVV10 was 0.34 eV too low (36% of its size). On the same structures the error was 0.34 eV (37%) in HSE06-D3(BJ), 0.53 eV (56%) in rev-vdW-DF2, 0.40 eV (43%) in RPBE.", "In 94 random steps of this kind, a second search with two to four times the tries found a path more than 0.1 eV lower, or one with no barrier, in 6, where barriers averaged 1.0 eV. Six slower ones hadn't ended, and neither search can find a mechanism that wasn't among its routes.", "On our structures, mostly of non-metals, VASP's single points repeated 133 of r²SCAN+rVV10's barriers to 0.008 eV on average (1% of their mean size), and 159 reaction energies to 0.012 eV (1%). A finer k-mesh moved such values by under 0.01 eV on average (under 1%), and by 0.17 eV at most.", "Energies are electronic ones, extrapolated to no smearing, with no zero-point, thermal or entropy terms and no spin–orbit coupling. They hold for this slab and coverage, and the slab's size wasn't varied for this case."], "doubts": ["Some of these results are doubtful; see the notes after them."], "reacting_bonds": {"site_and_mechanism": "the group's Cl moves to a surface Ge atom that is three or more bonds from its site, and its B atom bonds to a surface Ge atom that is bonded to its site", "bonds_to_form": ["Cl148–Ge16", "B146–Ge12"], "bonds_to_break": ["B146–Cl148"]}, "outcome": "One saddle was found on the path.", "values": [{"quantity": "barrier", "definition": "The energy of the saddle less that of the surface before the step.", "eV": {"r²SCAN+rVV10": 0.93, "HSE06-D3(BJ)": 1.04, "rev-vdW-DF2": 0.9, "RPBE": 1.08}, "agreement": "The slab's 3 methods with dispersion span 0.14 eV, or 15% of r²SCAN+rVV10's value.", "zero_point_term_to_add_eV": {"r²SCAN+rVV10": -0.03}}, {"quantity": "reverse barrier", "definition": "The energy of the saddle less that of the path's end.", "eV": {"r²SCAN+rVV10": 0.71, "HSE06-D3(BJ)": 0.74, "rev-vdW-DF2": 0.54, "RPBE": 0.66}, "agreement": "The slab's 3 methods with dispersion span 0.20 eV, or 28% of r²SCAN+rVV10's value.", "zero_point_term_to_add_eV": {"r²SCAN+rVV10": -0.02}}, {"quantity": "reaction energy", "definition": "The energy of the path's end less that of the surface before the step. It's negative where the step releases energy. The product is the minimum in which this path ends, and may not be the lowest.", "eV": {"r²SCAN+rVV10": 0.22, "HSE06-D3(BJ)": 0.3, "rev-vdW-DF2": 0.36, "RPBE": 0.42}, "agreement": "The slab's 3 methods with dispersion agree on the sign, and span 0.14 eV, or 64% of r²SCAN+rVV10's value. RPBE, without dispersion, has the same sign as r²SCAN+rVV10.", "zero_point_term_to_add_eV": {"r²SCAN+rVV10": 0.0}}], "rate_constants": {"about": "log₁₀ of rates in s⁻¹ over one saddle at one site, by harmonic transition-state theory. Each takes its method's energies, and r²SCAN+rVV10's quantum vibrations of the atoms that the zero-point terms cover, with those under 50 cm⁻¹ raised to that. The spread is that of the methods with dispersion. It isn't the whole error, since tunnelling, other paths, anharmonic motion and the other atoms' entropy are left out. None is given where a barrier is too low for the theory, or from a molecule that the method binds by under 3kT. They haven't been checked against measurements, and aren't rates of growth or etching.", "tables": [{"of": "From the surface before the step over the saddle.", "rates": [{"celsius": 300, "log10_per_second": {"r²SCAN+rVV10": 4.3, "HSE06-D3(BJ)": 3.4, "rev-vdW-DF2": 4.6, "RPBE": 3.0}, "spread_in_decades": 1.2}, {"celsius": 400, "log10_per_second": {"r²SCAN+rVV10": 5.5, "HSE06-D3(BJ)": 4.7, "rev-vdW-DF2": 5.7, "RPBE": 4.4}, "spread_in_decades": 1.0}, {"celsius": 500, "log10_per_second": {"r²SCAN+rVV10": 6.4, "HSE06-D3(BJ)": 5.7, "rev-vdW-DF2": 6.6, "RPBE": 5.4}, "spread_in_decades": 0.9}]}, {"of": "Backwards from the path's end over the saddle.", "rates": [{"celsius": 300, "log10_per_second": {"r²SCAN+rVV10": 6.3, "HSE06-D3(BJ)": 6.0, "rev-vdW-DF2": 7.7, "RPBE": 6.7}, "spread_in_decades": 1.7}, {"celsius": 400, "log10_per_second": {"r²SCAN+rVV10": 7.2, "HSE06-D3(BJ)": 6.9, "rev-vdW-DF2": 8.4, "RPBE": 7.5}, "spread_in_decades": 1.5}, {"celsius": 500, "log10_per_second": {"r²SCAN+rVV10": 7.8, "HSE06-D3(BJ)": 7.6, "rev-vdW-DF2": 9.0, "RPBE": 8.2}, "spread_in_decades": 1.4}]}]}, "notes": ["Where two minima follow each other on the path, the saddle between them wasn't located. They can differ in conformation or in bonding.", "A separate search over sites and conformers found no product of this equation alone that lies more than 0.05 eV below this path's."], "states": {"about": "All of these are r²SCAN+rVV10's, unless a key names another method. An atom's number is its place in the cell, and a bonded neighbour is any atom within about 1.3 times the sum of the covalent radii, which at a saddle can be a mere contact. Energies count from the surface before the step, with any arriving gas far away. An imaginary wavenumber is from DFT's curvature along a direction that the optimiser's model gave, so its size is a lower limit. Bader's charges are left out where their basins were doubtful, and on a slab with covalent bonds between like atoms, where their signs can mislead. Löwdin's are on another scale, and are too positive by the electrons that their orbitals miss, as their mean shows. A slab's gap and edges are those of the whole thin slab at its k-points, surface states and underside included, so they aren't the material's own. Those points omit Γ, so they can overstate even the slab's gap, and serve only to compare states. The dipole is the whole cell's, and is positive where its positive end is on top.", "in_order": [{"state": "the surface before the step", "is": "a minimum", "energy_eV": 0.0, "lengths_Å": {"Cl148–Ge16": 5.04, "B146–Ge12": 3.88, "B146–Cl148": 1.74}, "bonded_neighbours_Å": {"Ge12": "Ge28 2.42, Ge24 2.43, Ge11 2.50", "Ge16": "Ge28 2.53, Ge32 2.53, Ge15 2.59", "B146": "Cl148 1.74, Cl147 1.75, Ge11 2.05", "Cl148": "B146 1.74"}, "loewdin_charges_e": {"Ge12": 0.19, "Ge16": -0.07, "B146": 0.03, "Cl148": 0.04, "mean of all atoms": 0.03}, "gap_eV": {"r²SCAN+rVV10": 0.73, "HSE06-D3(BJ)": 1.08}, "band_edges_from_the_vacuum_eV": {"r²SCAN+rVV10": {"highest_filled": -5.3, "lowest_empty": -4.57}, "HSE06-D3(BJ)": {"highest_filled": -5.41, "lowest_empty": -4.33}}, "dipole_e_Å": -0.34}, {"state": "the path's start", "is": "a minimum", "energy_eV": 0.0, "lengths_Å": {"Cl148–Ge16": 5.15, "B146–Ge12": 3.89, "B146–Cl148": 1.74}}, {"state": "intermediate 1", "is": "a minimum", "energy_eV": 0.32, "lengths_Å": {"Cl148–Ge16": 3.62, "B146–Ge12": 2.14, "B146–Cl148": 1.8}}, {"state": "the saddle", "is": "a saddle", "energy_eV": 0.93, "lengths_Å": {"Cl148–Ge16": 2.36, "B146–Ge12": 2.0, "B146–Cl148": 2.38}, "angles_deg": {"B146–Cl148–Ge16": 108, "Cl148–B146–Ge12": 100}, "imaginary_wavenumber_per_cm": 185, "bonded_neighbours_Å": {"Ge12": "B146 2.00, Ge28 2.41, Ge24 2.44", "Ge16": "Cl148 2.36, Ge28 2.45, Ge15 2.51, Ge32 2.54", "B146": "Cl147 1.75, Ge12 2.00, Ge11 2.19", "Cl148": "Ge16 2.36"}, "loewdin_charges_e": {"Ge12": 0.17, "Ge16": 0.26, "B146": -0.15, "Cl148": -0.13, "mean of all atoms": 0.03}, "gap_eV": {"r²SCAN+rVV10": 0.56, "HSE06-D3(BJ)": 0.86}, "dipole_e_Å": -0.41, "other_bonds_since_the_reactants": "Ge11–Ge12 parted"}, {"state": "the path's end", "is": "a minimum", "energy_eV": 0.22, "lengths_Å": {"Cl148–Ge16": 2.18, "B146–Ge12": 2.0, "B146–Cl148": 4.88}, "bonded_neighbours_Å": {"Ge12": "B146 2.00, Ge28 2.43, Ge24 2.47", "Ge16": "Cl148 2.18, Ge28 2.46, Ge32 2.46, Ge15 2.52", "B146": "Cl147 1.74, Ge12 2.00, Ge11 2.02", "Cl148": "Ge16 2.18"}, "loewdin_charges_e": {"Ge12": 0.15, "Ge16": 0.31, "B146": -0.21, "Cl148": -0.25, "mean of all atoms": 0.03}, "gap_eV": {"r²SCAN+rVV10": 0.67, "HSE06-D3(BJ)": 1.0}, "dipole_e_Å": -0.49, "other_bonds_since_the_reactants": "Ge11–Ge12 parted"}]}, "structures": {"about": "Positions in Å of the reacting groups and the atoms that hold them, with the vacuum along +z. The slab is periodic in its plane, so two bonded atoms may be printed a cell apart. The minima and saddles are r²SCAN+rVV10's.", "the path's start": "Ge11 8.73 8.02 15.27; Ge12 11.20 8.03 14.90; Ge15 8.84 12.01 15.30; Ge16 11.38 12.00 15.81; Ge24 11.92 5.85 14.10; Ge28 11.92 10.20 14.12; Ge32 11.89 13.85 14.15; B146 8.07 8.07 17.21; Cl147 6.35 7.93 17.50; Cl148 9.17 8.24 18.55", "the saddle": "Ge11 8.50 8.19 15.71; Ge12 11.65 7.99 15.30; Ge15 8.49 12.05 15.13; Ge16 10.98 11.80 15.20; Ge24 11.90 5.86 14.14; Ge28 11.87 9.93 13.90; Ge32 11.94 13.94 14.24; B146 10.39 8.36 16.81; Cl147 10.36 7.72 18.43; Cl148 10.96 10.63 17.26", "the path's end": "Ge11 8.40 8.03 15.49; Ge12 11.60 8.01 15.43; Ge15 8.68 12.04 15.25; Ge16 11.21 12.01 15.28; Ge24 11.91 5.91 14.16; Ge28 11.88 9.99 14.05; Ge32 11.92 14.01 14.05; B146 10.03 7.58 16.60; Cl147 10.02 6.43 17.91; Cl148 11.98 12.00 17.32"}, "notes_on_the_results": {"doubts": ["By the path's end, Ge11–Ge12 parted too. The equation doesn't show that, and the energies include it."]}, "run_times": ["relaxations with the learned potential PET-MAD and D3(BJ) (148 atoms): 44 s on 8 vCPUs (Intel Xeon).", "r²SCAN+rVV10 relaxation in our DFT code, with the learned potential PET-MAD choosing the steps, 15 runs (148 to 150 atoms): 178 to 868 s each on 16 vCPUs (AMD EPYC, Intel Xeon).", "r²SCAN+rVV10 single point in our DFT code, with a search for lower electronic states, 20 runs (148 atoms): 351 to 1,483 s each on 16 vCPUs (AMD EPYC, AMD EPYC 9755, Intel Xeon, Intel Xeon 6975P-C).", "search for the step's paths with the learned potential PET-MAD and D3(BJ) (148 atoms): 2,693 s on 16 vCPUs (AMD EPYC).", "r²SCAN+rVV10 search for saddles and their ends in our DFT code, with the learned potential PET-MAD choosing the steps, 2 runs (148 atoms): 8,798 to 18,138 s each on 16 vCPUs (AMD EPYC).", "rev-vdW-DF2 single point in our DFT code, with a search for lower electronic states (148 atoms): 150 s on 16 vCPUs (AMD EPYC).", "RPBE single point in our DFT code, with a search for lower electronic states (148 atoms): 164 s on 16 vCPUs (AMD EPYC).", "HSE06-D3(BJ) single point in our DFT code, with a search for lower electronic states (148 atoms): 43 s on one H100.", "rev-vdW-DF2 single points on 2 structures in our DFT code, with a search for lower electronic states (148 atoms): 301 s on 16 vCPUs (AMD EPYC).", "RPBE single points on 2 structures in our DFT code, with a search for lower electronic states (148 atoms): 328 s on 16 vCPUs (Intel Xeon).", "HSE06-D3(BJ) single points on 2 structures in our DFT code, with a search for lower electronic states (148 atoms): 82 s on one H100.", "r²SCAN+rVV10 force constants by finite differences in our DFT code, 3 runs (148 atoms): 2,580 to 5,124 s each on 16 vCPUs (Intel Xeon).", "search for the lowest product with the learned potential PET-MAD and D3(BJ) (148 atoms): 375 s on 16 vCPUs (AMD EPYC)."]}